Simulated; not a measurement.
{"series": "CF2CCHCCF*, on the clean faces of conductors", "what_changes": "the face", "about": "These values are gathered from the members' own records, and the series may have further members that aren't given here. A pair of members is compared in the methods that have both. The methods disagree on it if two put it in opposite orders, each by more than any stated margin, and it's otherwise too close to tell if one is within that margin. Signs are counted likewise. A percentage is null where the mean size is within the margin. Agreement between methods doesn't show that they're right.", "quantities": [{"quantity": "the energy of CF2CCHCCF(g) → CF2CCHCCF*, in eV", "methods_and_checks": ["Plane-wave PAW DFT. rev-vdW-DF2 made the structures and vibrations, from starts that learned potentials proposed, and r²SCAN+rVV10, optB88-vdW and RPBE are single points on those structures. optB88-vdW is close kin to rev-vdW-DF2, so their agreement shows little, and RPBE has no dispersion, so it binds large fragments too weakly. A star marks what is adsorbed. Each fragment is alone in its cell on a clean face, where a film that grows is crowded and rough. Energies are electronic, with no zero-point energy unless they say so. Against 9 binding energies of H, O and small molecules on Ru, Rh and Ir, derived from measurements, the mean absolute error was 0.33 eV (29% of the mean size) in rev-vdW-DF2, 0.49 (43%) in r²SCAN+rVV10, 0.33 (29%) in optB88-vdW and 0.29 (25%) in RPBE. In rev-vdW-DF2, all of them were too strong. RPBE's error is mostly that of NH₃ and two alkanes, which it binds too weakly or not at all. In rev-vdW-DF2, 7 differences between them of over 0.2 eV (0.61 on average) were 25% off, and 100% had the right sign. So rev-vdW-DF2 missed our pass mark (0.2 eV and 25%, with differences under 50% off and 85% right in sign). Trends between faces are barely tested. No measured case had a halogen, a precursor or a large ligand, or was on Mo or a compound."], "members": [{"member": "θ-CuAl₂(001)", "rev-vdW-DF2": -4.5, "r²SCAN+rVV10": -4.76, "optB88-vdW": -4.67, "RPBE": -3.32}, {"member": "θ-CuAl₂(101)", "rev-vdW-DF2": -3.83, "r²SCAN+rVV10": -4.16, "optB88-vdW": -3.96, "RPBE": -2.51}], "agreement": {"margin": 0.05, "all methods but RPBE": {"on_each_member's_sign": {"agree": 2, "disagree": 0}, "on_each_pair's_order": {"agree": 1, "disagree": 0}}, "all methods": {"on_each_member's_sign": {"agree": 2, "disagree": 0}, "on_each_pair's_order": {"agree": 1, "disagree": 0}}, "r²SCAN+rVV10 against rev-vdW-DF2": {"on_each_member's_sign": {"agree": 2, "disagree": 0}, "on_each_pair's_order": {"agree": 1, "disagree": 0}, "mean_difference": -0.295, "mean_absolute_difference_as_percent_of_the_mean_size": 7.1, "mean_absolute_difference_in_changes_between_members_as_percent_of_their_mean_size": 10.4}, "optB88-vdW against rev-vdW-DF2": {"on_each_member's_sign": {"agree": 2, "disagree": 0}, "on_each_pair's_order": {"agree": 1, "disagree": 0}, "mean_difference": -0.15, "mean_absolute_difference_as_percent_of_the_mean_size": 3.6, "mean_absolute_difference_in_changes_between_members_as_percent_of_their_mean_size": 6.0}, "RPBE against rev-vdW-DF2": {"on_each_member's_sign": {"agree": 2, "disagree": 0}, "on_each_pair's_order": {"agree": 1, "disagree": 0}, "mean_difference": 1.25, "mean_absolute_difference_as_percent_of_the_mean_size": 30.0, "mean_absolute_difference_in_changes_between_members_as_percent_of_their_mean_size": 20.9}}}]}